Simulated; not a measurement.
{"material": "amorphous SiO₂/largely crystalline HfO₂ with an oxide layer of 75% Pb and 25% Ta", "family": "dipole layers between amorphous silica and largely crystalline hafnia", "design": {"dopant": "Pb", "codopant": "Ta", "share": 25}, "added_cations_1e14_per_cm2": {"Pb": 5.44, "Ta": 1.81}, "method": "Learned potentials made this structure. NEP89 quenched the two films, and PET-MAD relaxed them, and then, with every mass set to 25 u, melted the middle of the stack at 5000 K, held it at 3200 K for 4.5 ps, cooled it to 1400 K in 9 ps and then to 100 K, and relaxed it. r²SCAN at 500 eV (PAW, Γ point, dipole correction) then relaxed it for up to 12 steps, towards 0.12 eV/Å. Atoms tagged 0 stayed where the potentials put them, and those tagged 2 moved as one body. The undoped stacks' and crystalline oxides' values were calculated beforehand in the DFT code, with the same PAW files. A threshold shift is the vacuum step of a blank, which is the same stack with a layer of HfO₂, less this stack's.", "check_against_measurements": "This method missed its check: for six elements, differences between mean shifts were 0.32 V off, where 0.25 was allowed and predicting no change gives 0.44. That supports a large change's direction, and not its size. The other quantities are unchecked. No measured shift was compared for Pb.", "limits": "There is no silicon channel, gate metal or fixed charge, and the layer was put at the interface by hand. The potentials have no explicit long-range electrostatics. PET-MAD's energies favour large dipoles more than r²SCAN's do, so it probably exaggerates differences between layers. The slab's free faces can set its gap. The melt's height is fixed by an assumed volume for each oxide, which the added thickness mostly repeats.", "note": "This is one small glass. Its step scatters from glass to glass by 0.6 to 1.2 V, depending on the layer, so only the mean of many is a prediction. A state's shares are as the DFT code divides it among the atoms, and another division would give other shares.", "zero_of_the_shifts": "The blank only adds HfO₂ to HfO₂, which should shift nothing, yet its vacuum step lies 0.26 ± 0.05 V from that of the stack with no layer, for an unknown cause. So the zero of these shifts is unsure by about that much, and those from the blank were mostly more negative than the measured ones.", "threshold_shift_of_all_cells_V": {"mean": -0.718, "standard_error": 0.073, "cells": 128, "mean_from_the_stack_with_no_layer": -0.453}, "r2SCAN": {"vacuum_step_hafnia_less_silica_eV": 0.255, "slab_gap_eV": 3.628, "highest_filled_state_shares": {"O": 0.83, "Si": 0.0, "Hf": 0.04, "Pb": 0.12, "Ta": 0.01}, "lowest_empty_state_shares": {"O": 0.59, "Si": 0.39, "Hf": 0.0, "Pb": 0.02, "Ta": 0.0}, "threshold_shift_V": -1.221, "largest_force_left_eV_per_angstrom": 0.04, "dopants": {"Pb": {"effective_coordination_number": 3.11, "oxygen_bond_angstrom": 2.307, "share_of_its_oxygens_on_Si": 0.4, "share_of_its_oxygens_on_Hf": 0.47}, "Ta": {"effective_coordination_number": 4.77, "oxygen_bond_angstrom": 1.935, "share_of_its_oxygens_on_Si": 0.0, "share_of_its_oxygens_on_Hf": 0.82}}, "Si_O_Si_bridges": 45, "oxygens_on_one_Si": 6, "O_O_bonds": 0}, "HSE06_on_that_structure": {"vacuum_step_hafnia_less_silica_eV": 0.259, "slab_gap_eV": 4.261}, "structure_from_the_learned_potentials": {"cell_angstrom": [10.5, 10.5, 30.0], "elements": "O Si Si Si O O O Si O O O O O O O Si O O Si Si O O Si O O Si O O Si O Si O Si O Si O O O Si O O O O O Si Si O O O Si O O O O Si O O Si O O O O O Si O Si O Si Si Si O O O O Hf O O O Hf Hf O Hf O Hf Hf O O Hf O O O O Hf O O O O Hf Hf O O O Hf O O Hf O O O O Hf O Hf Hf O O Hf Hf Hf O O O O O O O O O Hf O O Hf Hf Hf Hf O O O O Hf O O O O Pb O O Pb Pb O Pb O Ta O O Pb O O Ta Pb O O O", "tags": "0001010110010101001110110111000101111000000100001001010101111010110001011212121111122222121211121222222211212221121212112122121111212212112221111111111111111111111", "positions_angstrom": [[7.743, 0.365, 5.798], [9.655, 6.299, 8.416], [7.18, 1.645, 6.673], [8.447, 6.724, 11.302], [1.966, 5.513, 6.0], [2.745, 3.953, 9.962], [10.245, 7.582, 7.631], [2.619, 9.412, 10.493], [2.359, 0.474, 10.951], [6.762, 8.245, 5.603], [7.498, 1.3, 8.251], [10.259, 0.408, 11.131], [8.402, 5.485, 7.766], [5.882, 9.539, 12.632], [0.429, 5.288, 8.338], [9.998, 0.142, 12.736], [3.124, 0.401, 7.024], [3.268, 7.054, 7.762], [1.658, 8.424, 12.934], [1.976, 3.76, 11.406], [7.223, 5.633, 11.203], [9.973, 4.476, 6.046], [5.543, 5.807, 11.338], [5.173, 7.028, 12.372], [5.882, 6.712, 7.59], [0.206, 5.652, 13.17], [7.651, 8.097, 11.304], [7.19, 10.369, 10.393], [1.796, 0.036, 7.894], [5.55, 1.588, 6.473], [4.544, 6.226, 8.348], [1.615, 8.431, 11.295], [3.195, 3.532, 8.44], [9.311, 6.603, 9.942], [8.88, 2.79, 13.473], [9.971, 1.52, 13.606], [9.585, 4.074, 12.727], [1.057, 1.199, 8.788], [6.973, 10.341, 8.8], [4.412, 6.795, 5.464], [4.245, 4.676, 7.966], [9.366, 8.758, 5.612], [4.045, 2.17, 8.549], [5.087, 4.404, 11.862], [7.913, 9.271, 6.192], [8.308, 4.665, 6.368], [7.144, 5.593, 5.565], [2.264, 9.379, 8.939], [2.776, 2.983, 12.549], [2.872, 6.86, 6.184], [5.365, 10.351, 8.442], [4.885, 6.3, 9.924], [7.734, 9.245, 7.841], [4.134, 8.986, 10.828], [6.051, 6.814, 5.979], [0.748, 2.729, 10.902], [7.751, 3.126, 6.342], [7.301, 9.568, 11.816], [0.658, 9.679, 13.372], [0.104, 5.192, 14.755], [1.155, 7.057, 13.542], [1.903, 3.441, 7.428], [9.412, 6.545, 12.559], [0.908, 4.65, 6.905], [1.258, 5.087, 11.997], [4.603, 8.542, 12.332], [0.64, 10.018, 6.923], [0.274, 8.526, 6.432], [4.538, 0.976, 7.591], [0.996, 1.21, 10.426], [1.712, 7.989, 5.794], [8.498, 10.018, 12.8], [8.774, 0.5, 20.615], [2.19, 5.848, 22.715], [10.047, 2.269, 20.402], [10.163, 2.353, 22.508], [8.71, 2.155, 18.75], [2.191, 9.348, 22.718], [2.187, 4.092, 19.002], [4.857, 5.733, 20.374], [4.443, 2.455, 15.44], [7.509, 4.042, 18.975], [8.953, 4.208, 20.344], [3.656, 9.347, 24.115], [6.321, 0.604, 23.013], [7.436, 2.355, 22.716], [4.908, 5.853, 22.531], [6.321, 7.602, 23.014], [8.363, 9.402, 18.555], [4.951, 0.601, 24.488], [3.558, 4.066, 20.616], [7.767, 4.104, 24.532], [9.9, 9.247, 20.35], [6.114, 4.082, 20.909], [8.836, 7.379, 19.994], [7.433, 9.354, 22.718], [8.967, 4.564, 17.434], [3.656, 2.347, 24.115], [8.913, 2.352, 24.096], [10.205, 7.603, 24.463], [7.765, 0.605, 24.531], [10.162, 5.852, 22.508], [3.655, 5.847, 24.113], [4.908, 9.353, 22.532], [3.697, 5.506, 18.602], [7.265, 0.596, 19.198], [2.508, 7.597, 24.532], [5.997, 0.663, 20.924], [2.508, 4.097, 24.531], [4.952, 7.599, 24.489], [1.076, 0.598, 22.996], [3.814, 2.592, 18.384], [0.626, 5.9, 16.651], [1.076, 4.097, 22.994], [0.806, 0.501, 20.808], [2.508, 0.597, 24.536], [4.696, 2.399, 20.464], [8.913, 5.851, 24.096], [10.212, 5.915, 20.406], [3.749, 7.509, 20.156], [10.207, 4.099, 24.464], [0.716, 7.666, 20.917], [10.204, 0.602, 24.464], [4.952, 4.101, 24.49], [6.562, 5.792, 19.095], [4.909, 2.354, 22.532], [3.434, 0.744, 20.328], [0.515, 9.636, 18.685], [4.497, 9.419, 20.449], [6.125, 7.652, 20.853], [2.191, 2.346, 22.718], [6.974, 7.806, 18.984], [1.076, 7.598, 22.994], [8.912, 9.352, 24.096], [3.567, 7.455, 18.012], [7.435, 5.853, 22.717], [0.858, 5.688, 18.769], [6.217, 2.43, 19.12], [7.766, 7.602, 24.53], [6.321, 4.103, 23.014], [10.161, 9.352, 22.508], [1.6, 4.024, 16.944], [0.91, 4.089, 20.838], [5.909, 9.543, 19.095], [2.19, 2.384, 15.346], [1.06, 2.276, 19.026], [8.326, 3.147, 14.939], [8.632, 3.461, 10.68], [9.793, 9.276, 16.714], [3.268, 8.746, 13.273], [7.785, 5.283, 15.654], [6.404, 3.906, 17.042], [1.971, 0.404, 18.864], [2.017, 0.791, 17.079], [9.559, 7.163, 16.77], [4.923, 2.447, 12.776], [2.131, 7.146, 16.656], [3.218, 9.411, 18.687], [5.307, 2.404, 17.11], [9.788, 2.575, 16.774], [6.435, 0.939, 17.166], [7.763, 2.35, 12.367], [5.457, 7.554, 17.558]]}, "structure_after_r2SCAN": {"cell_angstrom": [10.5, 10.5, 30.0], "elements": "O Si Si Si O O O Si O O O O O O O Si O O Si Si O O Si O O Si O O Si O Si O Si O Si O O O Si O O O O O Si Si O O O Si O O O O Si O O Si O O O O O Si O Si O Si Si Si O O O O Hf O O O Hf Hf O Hf O Hf Hf O O Hf O O O O Hf O O O O Hf Hf O O O Hf O O Hf O O O O Hf O Hf Hf O O Hf Hf Hf O O O O O O O O O Hf O O Hf Hf Hf Hf O O O O Hf O O O O Pb O O Pb Pb O Pb O Ta O O Pb O O Ta Pb O O O", "tags": "0001010110010101001110110111000101111000000100001001010101111010110001011212121111122222121211121222222211212221121212112122121111212212112221111111111111111111111", "positions_angstrom": [[7.743, 0.365, 5.798], [9.655, 6.299, 8.416], [7.18, 1.645, 6.673], [8.363, 6.721, 11.25], [1.966, 5.513, 6.0], [2.724, 3.971, 9.928], [10.245, 7.582, 7.631], [2.597, 9.417, 10.499], [2.337, 0.48, 10.957], [6.762, 8.245, 5.603], [7.498, 1.3, 8.251], [10.232, 0.365, 11.059], [8.402, 5.485, 7.766], [5.843, 9.52, 12.633], [0.429, 5.288, 8.338], [9.949, 0.133, 12.664], [3.124, 0.401, 7.024], [3.268, 7.054, 7.762], [1.606, 8.416, 12.91], [1.903, 3.786, 11.336], [7.156, 5.625, 11.123], [9.973, 4.476, 6.046], [5.489, 5.79, 11.329], [5.129, 7.012, 12.363], [5.882, 6.712, 7.59], [0.126, 5.649, 13.017], [7.562, 8.088, 11.243], [7.163, 10.371, 10.387], [1.796, 0.036, 7.894], [5.55, 1.588, 6.473], [4.544, 6.226, 8.348], [1.583, 8.428, 11.272], [3.195, 3.532, 8.44], [9.279, 6.617, 9.922], [8.771, 2.801, 13.231], [9.887, 1.555, 13.446], [9.472, 4.074, 12.462], [1.057, 1.199, 8.788], [6.973, 10.341, 8.8], [4.412, 6.795, 5.464], [4.245, 4.676, 7.966], [9.366, 8.758, 5.612], [4.045, 2.17, 8.549], [5.043, 4.388, 11.851], [7.913, 9.271, 6.192], [8.308, 4.665, 6.368], [7.144, 5.593, 5.565], [2.264, 9.379, 8.939], [2.708, 3.051, 12.493], [2.872, 6.86, 6.184], [5.365, 10.351, 8.442], [4.839, 6.313, 9.92], [7.734, 9.245, 7.841], [4.109, 8.984, 10.832], [6.051, 6.814, 5.979], [0.708, 2.728, 10.837], [7.751, 3.126, 6.342], [7.248, 9.552, 11.8], [0.614, 9.69, 13.322], [0.04, 5.053, 14.531], [1.064, 7.044, 13.481], [1.903, 3.441, 7.428], [9.32, 6.566, 12.512], [0.908, 4.65, 6.905], [1.173, 5.14, 11.831], [4.562, 8.526, 12.336], [0.64, 10.018, 6.923], [0.274, 8.526, 6.432], [4.538, 0.976, 7.591], [0.971, 1.203, 10.417], [1.712, 7.989, 5.794], [8.467, 9.974, 12.762], [8.772, 0.479, 20.214], [2.177, 5.824, 22.31], [10.049, 2.256, 20.0], [10.15, 2.329, 22.103], [8.7, 2.151, 18.366], [2.178, 9.325, 22.313], [2.193, 4.085, 18.622], [4.852, 5.722, 19.973], [4.453, 2.446, 15.028], [7.468, 4.016, 18.647], [8.943, 4.178, 19.976], [3.644, 9.324, 23.71], [6.308, 0.581, 22.608], [7.424, 2.332, 22.311], [4.896, 5.83, 22.126], [6.308, 7.578, 22.609], [8.368, 9.384, 18.161], [4.939, 0.578, 24.083], [3.561, 4.041, 20.223], [7.754, 4.081, 24.127], [9.897, 9.219, 19.955], [6.115, 4.045, 20.494], [8.83, 7.356, 19.589], [7.421, 9.33, 22.313], [8.91, 4.614, 17.132], [3.644, 2.323, 23.71], [8.901, 2.329, 23.691], [10.193, 7.579, 24.058], [7.752, 0.582, 24.126], [10.149, 5.828, 22.103], [3.643, 5.824, 23.708], [4.896, 9.329, 22.127], [3.714, 5.5, 18.21], [7.265, 0.573, 18.805], [2.496, 7.573, 24.126], [5.989, 0.638, 20.52], [2.496, 4.074, 24.126], [4.939, 7.575, 24.083], [1.064, 0.574, 22.591], [3.81, 2.574, 17.97], [0.645, 5.946, 16.327], [1.064, 4.074, 22.588], [0.805, 0.469, 20.396], [2.495, 0.573, 24.131], [4.677, 2.365, 20.065], [8.901, 5.828, 23.691], [10.187, 5.896, 20.015], [3.754, 7.49, 19.74], [10.194, 4.076, 24.059], [0.701, 7.641, 20.511], [10.191, 0.578, 24.059], [4.939, 4.077, 24.084], [6.565, 5.786, 18.73], [4.897, 2.331, 22.127], [3.426, 0.719, 19.925], [0.506, 9.605, 18.283], [4.505, 9.394, 20.049], [6.117, 7.65, 20.45], [2.178, 2.322, 22.312], [6.979, 7.792, 18.584], [1.063, 7.575, 22.588], [8.9, 9.328, 23.691], [3.607, 7.442, 17.598], [7.423, 5.829, 22.311], [0.859, 5.691, 18.389], [6.189, 2.382, 18.715], [7.754, 7.578, 24.125], [6.308, 4.08, 22.609], [10.149, 9.328, 22.103], [1.645, 4.07, 16.586], [0.905, 4.076, 20.43], [5.908, 9.524, 18.684], [2.132, 2.412, 15.044], [1.064, 2.258, 18.633], [8.161, 3.187, 14.654], [8.538, 3.455, 10.459], [9.774, 9.324, 16.321], [3.216, 8.713, 13.262], [7.707, 5.379, 15.4], [6.353, 3.924, 16.696], [1.965, 0.368, 18.475], [1.999, 0.744, 16.691], [9.578, 7.198, 16.36], [4.84, 2.354, 12.614], [2.15, 7.171, 16.27], [3.227, 9.387, 18.289], [5.32, 2.386, 16.715], [9.737, 2.657, 16.397], [6.475, 0.944, 16.744], [7.707, 2.291, 12.104], [5.495, 7.521, 17.136]]}, "run_times": ["melt and quench of 2 cells with the learned potential PET-MAD, 64 runs (163 atoms): 2,686 to 6,185 s each on 4 vCPUs (AMD EPYC).", "r²SCAN relaxation, 128 runs (163 atoms): 104 to 767 s each on 16 vCPUs (AMD EPYC, Intel Xeon).", "HSE06 single point, 4 runs (163 atoms): 394 to 766 s each on 16 vCPUs (AMD EPYC, Intel Xeon)."]}